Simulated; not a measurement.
{"formula": "Na2IrO3", "space_group": "C2/m", "property": "the optical frequencies, with the atoms that move in each", "method": {"name": "lattice dynamics at Γ, starting from the crystal as relaxed in HSE06", "program": "our DFT code", "run_in": "HSE06", "as_run": ["Our DFT code calculated the vibrations at Γ by perturbation theory in HSE06, for the relaxed crystal, in its magnetic order and averaged over that order's domains. The force constants come from a coarser k-mesh than usual, on which soft polar vibrations come out too soft."], "in_general": "The harmonic frequencies at the zone centre of the primitive cell are calculated in the ground state's own method and magnetic order, for a metal or an insulator. They leave out the longitudinal shift, anharmonicity and the rest of the zone, so they can't show that a crystal is stable. Against 15 or more crystals' measurements, r²SCAN's and HSE06's highest frequency was typically 2 or 3% off, more if soft. Our DFT code gives the force constants, or VASP the forces on displaced atoms, from which our own scripts take them. The scripts impose the crystal's symmetry and the acoustic sum rule, and find the modes."}, "notes": ["Our DFT code calculated the vibrations at Γ by perturbation theory in HSE06, for the relaxed crystal, in its magnetic order and averaged over that order's domains. The force constants come from a coarser k-mesh than usual, on which soft polar vibrations come out too soft."], "structure": {"cell": {"a": 5.45, "b": 9.392, "c": 5.589, "beta": 109.33}, "sites": [["Na", "2a", 0, 0, 0], ["Na", "2d", 0, 0.5, 0.5], ["Na", "4g", 0, 0.3405, 0], ["Ir", "4h", 0, 0.1677, 0.5], ["O", "4i", 0.2028, 0, 0.7051], ["O", "8j", 0.2482, 0.1849, 0.2964]], "relaxed_in": "HSE06", "starting_structure": "a calculated one from the Materials Project"}, "values": {"lowest_optical_vibration_at_Γ_in_cm⁻¹": 120, "highest_vibration_at_Γ_without_the_longitudinal_shift_in_cm⁻¹": 591}, "notes_on_the_results": {"notes": ["Optical vibrations at Γ in cm⁻¹, each with the element that has the largest share of its kinetic energy: 120 (88% Na), 148 (88% Na), 153 (80% Na), 163 (49% Ir), 180 (53% Na), 202 (91% Na), 212 (87% Na), 220 (64% Na), 224 (73% Ir), 235 (73% Na), 248 (69% Ir), 250 (73% Na), 266 (96% Na), 274 (86% Na), 283 (91% Na), 369 (90% O), 378 (98% O), 378 (76% O), 409 (98% O), 417 (80% O), 422 (74% O), 449 (89% O), 454 (94% O), 466 (89% O), 490 (96% O), 492 (97% O), 515 (83% O), 527 (97% O), 527 (100% O), 530 (99% O), 535 (93% O), 582 (100% O), 591 (100% O).", "Each element's frequency in cm⁻¹, if one of its atoms moved in every primitive cell, all in step, with the other atoms held, as a root mean square over sites and directions: Na 232, Ir 223 and O 465. The root mean square of all the frequencies at Γ, with the three acoustic ones as zero, is 366 cm⁻¹."]}, "run_times": {"this_calculation": ["Our DFT code, HSE06 DFPT Γ-point phonons with their ground state (24 atoms, 18 k-points, spin-polarised): 2.1 h on 32 vCPUs (AMD EPYC)."]}}